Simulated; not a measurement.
{"formula": "ScAl3C3", "space_group": "P6_3/mmc", "property": "surface energy and band edges", "of": {"face": "(1 0 -1 0)", "termination": "Al2C (out of Al3C3), with AlC2 (out of Al3C3) at 0.97 Å and 2 Sc at 1.93 Å beneath it as cut"}, "method": {"name": "r²SCAN on a slab, with HSE06 for the band edges that are marked so", "program": "dft", "known_error": "In our tests on ten faces, ionisation energies were on average 0.4 eV off in HSE06 and 0.8 in r²SCAN, and up to 1.1 and 1.7 too low (MgO), and seven faces' affinities 0.3 and 0.4 eV off on average, and up to 0.9 and 1.2; the surface energy is untested."}, "notes": ["The cut isn't flat, but goes round some atoms.", "The cut breaks 10.7 Al–C (1.93 to 2.06 Å) and 7.1 Sc–C (2.42 Å) bonds per nm², for the two new faces together.", "The slab is bare and stoichiometric. A learned potential (PET-OMat) chose its cut and starting positions, from which r²SCAN relaxed it, with its middle held. A reconstruction may have been missed.", "The remaining notes are on the crystal's structure and ground state.", "In an intermetallic compound, boride, carbide or silicide of a transition metal, the gap in r²SCAN can be too wide as well as too narrow."], "values": {"surface_energy_J_per_m2": 2.06, "ionisation_energy_eV": 3.94, "electron_affinity_eV": 3.65, "ionisation_energy_hse06_eV": 4.14, "electron_affinity_hse06_eV": 3.4, "gap_at_face_eV": 0.29, "tensile_surface_stress_averaged_over_directions_N_per_m": 2.1, "outer_atoms_move_out_from_slab_middle_A": {"Al": -0.23, "C": -0.03}}, "structure": {"cell": {"a": 3.346, "c": 16.722}, "sites": [["Sc", "2a", 0, 0, 0], ["Al", "2c", "1/3", "2/3", 0.25], ["Al", "4f", "1/3", "2/3", 0.6295], ["C", "2d", "1/3", "2/3", 0.75], ["C", "4f", "1/3", "2/3", 0.0869]], "relaxed_in": "r²SCAN", "starting_structure": "a measured one from the Crystallography Open Database", "slab": {"atoms": 84, "thickness_A": 17.4, "surface_cell": {"a": 3.35, "b": 16.72, "gamma": 90.0}}}, "ground_state": {"method": "r²SCAN", "program": "dft", "energy_above_hull_meV_per_atom": 0, "magnetic_order": "none"}, "run_times": {"this_property": ["The learned potential PET-OMat, first guess at the structure, which DFT may not use (14 atoms): 16 s on 4 vCPUs (AMD EPYC).", "The learned potential PET-OMat, screening and relaxations of candidate slabs, 5 runs: from 2.2 min (at most 200 atoms, 1 face) to 6.9 min (at most 128 atoms, 13 faces) on 16 vCPUs (AMD EPYC), summing to 18 min.", "r²SCAN single point, 7 runs: from 9 s (14 atoms, 243 k-points) to 25 s (14 atoms, 234 k-points) on 4 vCPUs (AMD EPYC), summing to 2.4 min.", "r²SCAN single point, 13 runs: from 7 s (14 atoms, 1,156 k-points) to 3.5 min (84 atoms, 68 k-points, cell with vacuum) on 16 vCPUs (AMD EPYC), summing to 9.4 min.", "r²SCAN relaxation in a fixed cell, 7 runs (cell with vacuum): from 13 s (28 atoms, 77 k-points, 2 steps) to 44 s (56 atoms, 77 k-points, 5 steps) on 16 vCPUs (AMD EPYC), summing to 3.5 min.", "r²SCAN single point with band energies, 3 runs (cell with vacuum): from 52 s (84 atoms, 18 k-points, bands at 23 k-points) to 84 s (56 atoms, 170 k-points, bands at 37 k-points) on 16 vCPUs (AMD EPYC), summing to 3.4 min.", "r²SCAN single point with band energies, 2 runs (14 atoms, bands at 1 k-point): 6 s (128 k-points) and 6 s (162 k-points) on 4 vCPUs (AMD EPYC).", "HSE06 single point (14 atoms, 128 k-points): 13 s on 16 vCPUs (AMD EPYC).", "HSE06 single point, 3 runs (cell with vacuum): from 3.7 min (28 atoms, 24 k-points) to 9.1 min (56 atoms, 5 k-points) on 16 vCPUs (AMD EPYC), summing to 21 min.", "Together these used 15 vCPU-hours.", "These runs were for 5 cuts of its faces together."]}}